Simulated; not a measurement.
{"formula": "BaMg5As4", "space_group": "P-3m1", "property": "point defect", "of": {"defect": "Ba on Mg's site", "site": ["Mg", "1b", 0, 0, 0.5]}, "method": {"name": "HSE06 supercell at one k-point, with the atoms held where r²SCAN left them after a search in PBEsol, and corrected for its size", "program": "VASP 6.6.1, with our DFT code for the band gap and the permittivities, and pydefect 0.10.1 for the correction"}, "notes": ["VASP then ran HSE06 on one of the defect's structures and on the perfect cell, with the atoms held. Those are the states that were stable in r²SCAN or might become so, and the hybrid hasn't tested any other charge. The valence-band top is the perfect cell's highest level, moved by r²SCAN's step from its k-point to the true top, and the gap of 1.4 eV is HSE06's by our DFT code.", "An electron that might trap itself beside it wasn't sought. Only the nearest neighbours are listed, so longer bonds may be left out.", "The remaining notes are on the crystal's structure and ground state.", "The gap in r²SCAN is typically 20 to 30% too narrow, by our tests."], "values": {"host_band_gap_eV": 1.38, "stable_charges": [0], "transition_levels": []}, "structure": {"cell": {"a": 4.373, "c": 14.499}, "sites": [["Ba", "1a", 0, 0, 0], ["Mg", "1b", 0, 0, 0.5], ["Mg", "2d", "1/3", "2/3", 0.2051], ["Mg", "2d", "1/3", "2/3", 0.6627], ["As", "2d", "1/3", "2/3", 0.3931], ["As", "2d", "1/3", "2/3", 0.8507]], "relaxed_in": "r²SCAN", "starting_structure": "a calculated one, made by putting other elements into a structure from the Materials Project or the Crystallography Open Database and relaxing it with the learned potential PET-OMat"}, "ground_state": {"method": "r²SCAN", "program": "our DFT code", "energy_above_hull_meV_per_atom": 27, "magnetic_order": "none"}, "notes_on_the_results": {"notes": ["Charges from +2 to −2 were calculated, in a supercell of 70 atoms whose images lie 11.6 Å apart. There, at one mean-value k-point, away from Γ, VASP relaxed 17 defect structures with PBEsol, and then, with r²SCAN, the best at each charge that the defect held. A relaxation stops, often at its first step in the second functional, once it is predicted to gain under 4 meV more in the first or 8 meV in the second, and that gain is counted. One that runs out of steps may have up to 50 meV left. The size correction (after Kumagai and Oba) uses a static permittivity of 19.5 to 19.7 by axis. Of three sites it is on the one that is lowest at a charge of 0, by 1.21 and 2.31 eV in PBEsol. Its other charges were started only there, and on another site its levels may differ.", "The defect is neutral at every Fermi level, with no level found in the gap. No positive state was found to be stable in the gap. No negative state was found to be stable in the gap.", "Counting from the valence-band top, the study from r²SCAN's energies, in the same gap, has no level in the gap.", "At a charge of 0, it has 6 As at 3.15 Å and 6 Mg at 3.53 Å, where Mg had 6 As at 2.96 Å and 6 Mg at 3.46 Å."], "on_the_method": {"known_error": "This sort of defect wasn't checked systematically, but donors' levels deeper than 0.1 eV were 0.3 eV from measured ones on average, and anion vacancies' 0.5 eV."}}, "run_times": {"this_property": ["Our DFT code, r²SCAN single point (10 atoms, 54 k-points): 6 s on 4 vCPUs (AMD EPYC).", "Our DFT code, HSE06 single point with band energies (10 atoms, 72 k-points, bands at 1 k-point): 47 s on 16 vCPUs (AMD EPYC).", "Our DFT code, r²SCAN single point with band energies (10 atoms, 98 k-points, bands at 4 k-points): 7 s on 4 vCPUs (AMD EPYC).", "Our DFT code, r²SCAN DFPT Γ-point phonons, permittivity and Born charges with their ground state (10 atoms, 72 k-points, 300-point k-mesh for the density and further k-points of its own for the field's response): 47 s on 16 vCPUs (AMD EPYC).", "pydefect, finite-size charge corrections, 12 runs: 2 to 3 s each on 4 vCPUs (Intel Xeon), summing to 25 s.", "Its runs, timed or not, include those on the perfect crystal, and the semilocal search for the defect's structures."]}}